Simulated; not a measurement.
{"material": "amorphous Ti₀.₈Er₀.₂O₁.₆₃N₀.₁₈ on monolayer MoS₂", "family": "amorphous insulators on monolayer channels", "design": {"channel": "MoS2", "host": "Ti", "guest": "Er", "share": 0.2, "nitrogen": 0.1}, "what": "one periodic stack of amorphous Ti₀.₈Er₀.₂O₁.₆₃N₀.₁₈ and monolayer MoS₂, with two interfaces", "formula": "Er8Mo12Ti33H8N8O70S24", "method": "A stack is periodic, with one perfect trigonal prismatic sheet of 12 formula units between the two faces of a film of the insulator. The film was melted and quenched alone by the learned potential PET-MAD, with every mass set to 25 u, and four hydrogens on each face, which extra anions balance (two H₂O in an oxide). Restraints kept it within 21 Å, the anions apart, and each hydrogen on an anion near its face. That potential, with D3's dispersion, laid the sheet on the film and set the stack's height. Then r²SCAN+rVV10 relaxed its atoms for up to about eight steps at Γ, and r²SCAN at one other k-point lined up the sheet and the film's middle by the potentials at their atoms. The insulator's edges are medians over 6 cells of the glass alone, which PET-MAD quenched and r²SCAN relaxed. They are from PBE0 with 1/ε∞ of exact exchange, in one snapshot of PET-MAD's zero-point and 300 K vibrations. The sheet is cut from the 2H crystal, as r²SCAN+rVV10 relaxes that. Its edges are the free sheet's in HSE06, each moved as spin–orbit coupling moves r²SCAN's. The code is our DFT code, but for the crystal, the spin–orbit shifts and the glass's ε∞, which are VASP's.", "check_against_measurements": {"summary": "This method failed its check, against 20 barriers for holes by photoemission on MoS₂ and WS₂ of one or more layers. A change of insulator was 1.31 eV off (root mean square), where 0.5 was allowed and predicting no change gives 1.28. The values were 1.0 eV off, and the worst, one each of TiO₂ and ZnO, 2.5 eV. Three changes of channel on silica were 0.95 eV off, against 0.57. Six conduction edges by internal photoemission were from 0.4 eV too low to 1.4 eV too high. These figures are from before hydrogen was tethered to the anions in the melt. The channel's gap, which the barrier for electrons subtracts, is unchecked, as are the density, the permittivity and the bonds.", "properties": {}}, "known_limit": "Where our DFT code holds a lanthanide's 4f shell in the core, it uses pslibrary's PAW files with an added f projector. That projector was set by agreement with VASP, so a repeat in VASP isn't wholly independent.", "caveats": ["The barriers rest on the dipoles of the film's faces, which the potential and the assumed amount of hydrogen set, and the standard errors leave that out. The potential feels no long-range field, and nothing keeps a film unpolarised. So a stack's barriers are for the film's middle, between faces whose own can differ by 2 eV. An insulator that is grown on a sheet may meet it quite differently, and its screening of the sheet's gap isn't included.", "A stack has a gap if r²SCAN gives it over 0.3 eV at its one k-point. The others are averaged in, and the mean is unsound if they are the majority.", "The learned potential treated Er as Y. DFT has Er with its 4f shell in the core, so the edges leave out any 4f levels.", "By our own rule, a cell is partly crystallised if its cations' strongest Bragg peak is over half a perfect crystal's. Glassy ones have 0.15 to 0.4 of it, and some lie between.", "The hybrid's gaps of these glasses can miss those of real films by about 2 eV either way. Silica's is 9.9 eV against a measured 8.9 (Afanas'ev and Stesmans, 2000).", "The quick quench leaves defects in some films, such as molecules of water, or silicon with under four anions."], "against_photoemission": "This very pair wasn't compared. In the check's TiO₂ on monolayer MoS₂, the barrier for holes is within 0.1 eV of one group's measured value. In the check's TiO₂ on multilayer MoS₂, the barrier for holes is 2.49 eV above one group's measured value. Those two groups' measurements conflict by about 2.5 eV, once the calculated change with thickness is allowed for. Nitrogen moves the valence edge, and this design may miss by another amount.", "this_stack": {"electron_barrier_ev": 1.334, "hole_barrier_ev": 0.641, "r2scan_gap_at_one_k_point_ev": 1.73}, "mean_of_all_stacks": {"electron_barrier_ev": 0.804, "hole_barrier_ev": 1.172, "percent_with_a_gap": 93.75}, "partly_crystallised": false, "strongest_bragg_peak_of_the_cations": 0.304, "closest_pair_across_without_hydrogen": {"atoms": "S–O", "angstrom": 3.23}, "hydrogens_on_no_anion": 0, "oxygens_with_two_or_more_hydrogens": 1, "quench_ps": 13.8, "structure_from_learned_potential": {"lattice_angstrom": [[11.0, 0.0, 0.0], [-5.5, 9.526, 0.0], [0.0, 0.0, 25.785]], "sites_fractional": [["Mo", 0.1784, 0.6781, 0.057], ["S", 0.8466, 0.3469, 0.9971], ["S", 0.8459, 0.3455, 0.1172], ["Mo", 0.3453, 0.0121, 0.0566], ["S", 0.0121, 0.6789, 0.997], ["S", 0.0124, 0.6792, 0.1175], ["Mo", 0.1782, 0.1784, 0.0568], ["S", 0.8453, 0.845, 0.9969], ["S", 0.845, 0.8449, 0.1174], ["Mo", 0.3452, 0.5114, 0.0568], ["S", 0.0114, 0.178, 0.9968], ["S", 0.0122, 0.1785, 0.1173], ["Mo", 0.5116, 0.844, 0.057], ["S", 0.1787, 0.512, 0.9967], ["S", 0.179, 0.512, 0.1172], ["Mo", 0.5118, 0.3456, 0.0565], ["S", 0.1779, 0.0117, 0.9965], ["S", 0.1787, 0.0124, 0.1172], ["Mo", 0.6785, 0.6784, 0.057], ["S", 0.3448, 0.3449, 0.9965], ["S", 0.3452, 0.3451, 0.117], ["Mo", 0.8456, 0.0114, 0.0572], ["S", 0.512, 0.6779, 0.9967], ["S", 0.5116, 0.6779, 0.1172], ["Mo", 0.679, 0.179, 0.0568], ["S", 0.3452, 0.8446, 0.9967], ["S", 0.3454, 0.845, 0.1168], ["Mo", 0.8456, 0.5123, 0.0573], ["S", 0.5124, 0.179, 0.9962], ["S", 0.5127, 0.1805, 0.1163], ["Mo", 0.0117, 0.8453, 0.0571], ["S", 0.679, 0.5123, 0.9966], ["S", 0.6777, 0.5115, 0.1173], ["Mo", 0.0124, 0.3451, 0.057], ["S", 0.6788, 0.0107, 0.9973], ["S", 0.6782, 0.0121, 0.1171], ["N", 0.858, 0.211, 0.3176], ["O", 0.9441, 0.4466, 0.523], ["O", 0.822, 0.0716, 0.6038], ["Ti", 0.1168, 0.0543, 0.6997], ["Ti", 0.5948, 0.78, 0.6783], ["Ti", 0.6548, 0.0733, 0.5989], ["Ti", 0.1036, 0.9753, 0.3327], ["O", 0.9158, 0.1727, 0.5064], ["Ti", 0.9526, 0.3313, 0.4742], ["Ti", 0.8418, 0.0855, 0.7413], ["O", 0.5859, 0.045, 0.5353], ["O", 0.7058, 0.7387, 0.3669], ["O", 0.4824, 0.7732, 0.8168], ["Ti", 0.7392, 0.1381, 0.378], ["O", 0.8052, 0.8115, 0.6449], ["Ti", 0.7729, 0.3134, 0.291], ["O", 0.2307, 0.4351, 0.8111], ["O", 0.334, 0.0629, 0.4845], ["O", 0.8338, 0.293, 0.4227], ["O", 0.2388, 0.6535, 0.3387], ["Er", 0.1541, 0.6636, 0.4973], ["O", 0.0304, 0.8367, 0.3816], ["Ti", 0.8413, 0.7774, 0.709], ["Ti", 0.8943, 0.6816, 0.4521], ["O", 0.6281, 0.8407, 0.4661], ["O", 0.5592, 0.1033, 0.4329], ["O", 0.0541, 0.7987, 0.4946], ["Ti", 0.1293, 0.3204, 0.7612], ["O", 0.5267, 0.4231, 0.7842], ["O", 0.4131, 0.4167, 0.552], ["Ti", 0.9842, 0.1441, 0.568], ["O", 0.4758, 0.1214, 0.777], ["O", 0.4178, 0.266, 0.4043], ["Ti", 0.4527, 0.7006, 0.4595], ["N", 0.3144, 0.1256, 0.3135], ["O", 0.2873, 0.056, 0.6862], ["Ti", 0.5577, 0.5696, 0.3867], ["O", 0.5598, 0.8374, 0.6072], ["O", 0.0455, 0.8452, 0.7087], ["Ti", 0.0449, 0.7103, 0.6643], ["Er", 0.1008, 0.0069, 0.462], ["Ti", 0.2637, 0.4028, 0.5057], ["O", 0.2905, 0.5773, 0.6171], ["O", 0.883, 0.0809, 0.3988], ["Er", 0.4418, 0.5727, 0.7749], ["Ti", 0.3129, 0.2763, 0.347], ["Ti", 0.333, 0.9756, 0.2846], ["O", 0.4451, 0.6617, 0.3879], ["O", 0.3507, 0.6224, 0.5226], ["O", 0.6356, 0.3208, 0.7007], ["O", 0.9403, 0.2551, 0.7093], ["O", 0.4061, 0.0452, 0.2197], ["Er", 0.0455, 0.6576, 0.3445], ["O", 0.9955, 0.6007, 0.4277], ["Ti", 0.6118, 0.5169, 0.5023], ["Ti", 0.4837, 0.667, 0.5791], ["O", 0.6237, 0.215, 0.3394], ["Ti", 0.8261, 0.2421, 0.8319], ["O", 0.8332, 0.5997, 0.6959], ["N", 0.4292, 0.7343, 0.7147], ["O", 0.4419, 0.8724, 0.2868], ["O", 0.7716, 0.3486, 0.7965], ["O", 0.3528, 0.9512, 0.3629], ["Ti", 0.4281, 0.8236, 0.3644], ["Ti", 0.4679, 0.1432, 0.3827], ["O", 0.1464, 0.8539, 0.2873], ["O", 0.7135, 0.0726, 0.7942], ["O", 0.473, 0.4534, 0.334], ["O", 0.7493, 0.2743, 0.6052], ["Ti", 0.4506, 0.1828, 0.6586], ["O", 0.1844, 0.1934, 0.7477], ["O", 0.9657, 0.2091, 0.8021], ["O", 0.9833, 0.0179, 0.3005], ["Er", 0.874, 0.7932, 0.5639], ["O", 0.2449, 0.4537, 0.7089], ["O", 0.3077, 0.8585, 0.5476], ["Ti", 0.4437, 0.9784, 0.4859], ["Er", 0.2818, 0.3682, 0.6324], ["O", 0.5206, 0.5938, 0.6397], ["N", 0.619, 0.9396, 0.3713], ["O", 0.7359, 0.1908, 0.8927], ["Er", 0.8579, 0.3927, 0.6805], ["Ti", 0.2596, 0.627, 0.6793], ["O", 0.8683, 0.8464, 0.4552], ["O", 0.4409, 0.3476, 0.6749], ["N", 0.3602, 0.142, 0.5915], ["O", 0.0709, 0.5722, 0.7009], ["O", 0.1411, 0.3311, 0.5636], ["N", 0.8082, 0.5918, 0.5185], ["O", 0.6939, 0.2698, 0.2271], ["O", 0.1475, 0.4435, 0.4627], ["Ti", 0.9987, 0.1677, 0.3376], ["Ti", 0.7498, 0.8868, 0.4102], ["Ti", 0.6246, 0.5077, 0.6725], ["O", 0.5873, 0.3375, 0.5184], ["Er", 0.5074, 0.9439, 0.7594], ["Ti", 0.276, 0.9284, 0.6045], ["O", 0.6325, 0.6776, 0.5416], ["O", 0.923, 0.9751, 0.7344], ["O", 0.6906, 0.5521, 0.4326], ["Ti", 0.3947, 0.2282, 0.5283], ["O", 0.8799, 0.4943, 0.3016], ["O", 0.0123, 0.01, 0.5423], ["O", 0.1005, 0.1429, 0.6439], ["N", 0.6507, 0.6805, 0.7264], ["O", 0.1728, 0.3207, 0.3278], ["O", 0.2406, 0.2336, 0.4888], ["O", 0.6798, 0.9728, 0.703], ["O", 0.083, 0.843, 0.6065], ["O", 0.5041, 0.0454, 0.6438], ["O", 0.2441, 0.7904, 0.6562], ["O", 0.4561, 0.5162, 0.4577], ["O", 0.0117, 0.4066, 0.8671], ["Ti", 0.5893, 0.3052, 0.773], ["O", 0.1376, 0.1165, 0.3832], ["O", 0.9419, 0.5591, 0.6129], ["Ti", 0.8032, 0.4497, 0.5651], ["O", 0.6787, 0.4848, 0.6114], ["N", 0.3611, 0.8057, 0.4468], ["H", 0.5392, 0.9232, 0.2766], ["H", 0.4093, 0.9808, 0.195], ["H", 0.5982, 0.1976, 0.2189], ["H", 0.2429, 0.5677, 0.3376], ["H", 0.0224, 0.4335, 0.9032], ["H", 0.5076, 0.795, 0.8527], ["H", 0.1035, 0.4249, 0.8527], ["H", 0.7241, 0.1227, 0.9188]]}, "structure_after_r2scan": {"lattice_angstrom": [[11.0, 0.0, 0.0], [-5.5, 9.526, 0.0], [0.0, 0.0, 25.785]], "sites_fractional": [["Mo", 0.2131, 0.7117, 0.0501], ["S", 0.8812, 0.38, 0.9899], ["S", 0.88, 0.3786, 0.1111], ["Mo", 0.3803, 0.046, 0.05], ["S", 0.0467, 0.712, 0.9897], ["S", 0.0472, 0.7126, 0.1109], ["Mo", 0.2136, 0.2122, 0.0501], ["S", 0.8805, 0.879, 0.9897], ["S", 0.8805, 0.8791, 0.1108], ["Mo", 0.3803, 0.5454, 0.05], ["S", 0.0468, 0.2124, 0.9896], ["S", 0.0469, 0.2119, 0.1108], ["Mo", 0.547, 0.8785, 0.05], ["S", 0.2132, 0.5451, 0.9895], ["S", 0.2137, 0.5454, 0.1107], ["Mo", 0.547, 0.379, 0.0501], ["S", 0.2136, 0.0458, 0.9895], ["S", 0.2139, 0.0459, 0.1108], ["Mo", 0.7138, 0.7122, 0.0502], ["S", 0.3803, 0.3787, 0.9895], ["S", 0.3803, 0.3788, 0.1107], ["Mo", 0.8804, 0.0456, 0.0502], ["S", 0.5471, 0.7119, 0.9894], ["S", 0.547, 0.712, 0.1107], ["Mo", 0.7136, 0.2127, 0.0501], ["S", 0.38, 0.8786, 0.9896], ["S", 0.3803, 0.8785, 0.1101], ["Mo", 0.8804, 0.5457, 0.0505], ["S", 0.5469, 0.2125, 0.9894], ["S", 0.5469, 0.2124, 0.1105], ["Mo", 0.0473, 0.8792, 0.0502], ["S", 0.714, 0.5457, 0.9897], ["S", 0.7134, 0.5455, 0.1109], ["Mo", 0.0468, 0.3787, 0.0504], ["S", 0.7132, 0.0451, 0.9897], ["S", 0.7133, 0.0458, 0.1107], ["N", 0.8339, 0.1833, 0.3164], ["O", 0.9338, 0.4403, 0.5244], ["O", 0.8062, 0.0579, 0.5994], ["Ti", 0.1262, 0.0419, 0.7137], ["Ti", 0.5817, 0.7666, 0.6796], ["Ti", 0.6456, 0.0689, 0.6051], ["Ti", 0.0827, 0.949, 0.3352], ["O", 0.8974, 0.1717, 0.4978], ["Ti", 0.9414, 0.34, 0.4691], ["Ti", 0.8486, 0.0876, 0.7349], ["O", 0.5627, 0.031, 0.5431], ["O", 0.6853, 0.7191, 0.371], ["O", 0.5044, 0.8025, 0.8153], ["Ti", 0.7213, 0.1185, 0.3796], ["O", 0.7923, 0.8049, 0.6452], ["Ti", 0.7538, 0.2913, 0.2919], ["O", 0.2635, 0.4407, 0.8224], ["O", 0.3169, 0.0504, 0.4878], ["O", 0.8202, 0.2871, 0.4177], ["O", 0.2202, 0.635, 0.3448], ["Er", 0.1429, 0.6543, 0.4991], ["O", 0.0018, 0.8037, 0.3816], ["Ti", 0.835, 0.7765, 0.7089], ["Ti", 0.8834, 0.6698, 0.454], ["O", 0.6171, 0.8266, 0.4707], ["O", 0.5456, 0.0891, 0.4368], ["O", 0.0452, 0.7877, 0.4946], ["Ti", 0.1727, 0.3172, 0.7734], ["O", 0.5261, 0.4288, 0.7869], ["O", 0.389, 0.3958, 0.5581], ["Ti", 0.9578, 0.1384, 0.5577], ["O", 0.4854, 0.1315, 0.7792], ["O", 0.399, 0.2461, 0.4066], ["Ti", 0.4396, 0.6887, 0.4643], ["N", 0.2972, 0.1103, 0.3136], ["O", 0.286, 0.0292, 0.69], ["Ti", 0.5368, 0.5501, 0.392], ["O", 0.5397, 0.8224, 0.6106], ["O", 0.0372, 0.8304, 0.7138], ["Ti", 0.0292, 0.6921, 0.6697], ["Er", 0.0909, 0.9946, 0.4649], ["Ti", 0.2487, 0.389, 0.5087], ["O", 0.2701, 0.5577, 0.6234], ["O", 0.8644, 0.0639, 0.3987], ["Er", 0.4594, 0.5971, 0.7825], ["Ti", 0.2923, 0.2553, 0.3501], ["Ti", 0.3181, 0.9609, 0.287], ["O", 0.4263, 0.6441, 0.3935], ["O", 0.333, 0.608, 0.5269], ["O", 0.6242, 0.3257, 0.7017], ["O", 0.9011, 0.2285, 0.6923], ["O", 0.3966, 0.0298, 0.2217], ["Er", 0.0268, 0.6343, 0.3472], ["O", 0.9827, 0.5802, 0.431], ["Ti", 0.6018, 0.506, 0.507], ["Ti", 0.4641, 0.6516, 0.5834], ["O", 0.6052, 0.1934, 0.3403], ["Ti", 0.841, 0.2648, 0.82], ["O", 0.8252, 0.5963, 0.6958], ["N", 0.4192, 0.7271, 0.7187], ["O", 0.4247, 0.8555, 0.2912], ["O", 0.7921, 0.3699, 0.7814], ["O", 0.3355, 0.9357, 0.3662], ["Ti", 0.4104, 0.8075, 0.3688], ["Ti", 0.4526, 0.1256, 0.3861], ["O", 0.1334, 0.8323, 0.2911], ["O", 0.7255, 0.0938, 0.7866], ["O", 0.4505, 0.4354, 0.339], ["O", 0.7328, 0.2675, 0.6067], ["Ti", 0.4413, 0.1684, 0.6618], ["O", 0.2029, 0.1702, 0.7664], ["O", 0.9836, 0.2337, 0.7901], ["O", 0.9639, 0.9907, 0.3019], ["Er", 0.8557, 0.7883, 0.5651], ["O", 0.2405, 0.438, 0.7166], ["O", 0.2836, 0.8395, 0.5498], ["Ti", 0.4282, 0.9674, 0.4912], ["Er", 0.2619, 0.3533, 0.637], ["O", 0.5031, 0.5785, 0.6433], ["N", 0.6005, 0.9196, 0.3756], ["O", 0.7471, 0.2282, 0.8808], ["Er", 0.8419, 0.3841, 0.6852], ["Ti", 0.2466, 0.6141, 0.6854], ["O", 0.8596, 0.8362, 0.457], ["O", 0.4256, 0.3302, 0.6726], ["N", 0.357, 0.1164, 0.5942], ["O", 0.0584, 0.5602, 0.7074], ["O", 0.1211, 0.3121, 0.5672], ["N", 0.7995, 0.5862, 0.522], ["O", 0.6817, 0.2505, 0.2266], ["O", 0.1382, 0.4374, 0.4645], ["Ti", 0.9758, 0.1421, 0.3376], ["Ti", 0.7328, 0.8683, 0.4133], ["Ti", 0.6125, 0.4979, 0.6738], ["O", 0.5669, 0.3234, 0.5206], ["Er", 0.5153, 0.9599, 0.7507], ["Ti", 0.2442, 0.9062, 0.6066], ["O", 0.6148, 0.6634, 0.5464], ["O", 0.9261, 0.9698, 0.7383], ["O", 0.6757, 0.5394, 0.4374], ["Ti", 0.3789, 0.2145, 0.5329], ["O", 0.865, 0.4712, 0.3048], ["O", 0.9971, 0.0028, 0.5416], ["O", 0.1138, 0.1387, 0.6624], ["N", 0.645, 0.6728, 0.7276], ["O", 0.1486, 0.2969, 0.3328], ["O", 0.2233, 0.2197, 0.4912], ["O", 0.6808, 0.9516, 0.7045], ["O", 0.0546, 0.8217, 0.609], ["O", 0.5321, 0.0554, 0.6638], ["O", 0.2294, 0.7732, 0.657], ["O", 0.4395, 0.5003, 0.4634], ["O", 0.0241, 0.4287, 0.8579], ["Ti", 0.5922, 0.3145, 0.774], ["O", 0.12, 0.0887, 0.3856], ["O", 0.9349, 0.5398, 0.6182], ["Ti", 0.7991, 0.4443, 0.5696], ["O", 0.6724, 0.4839, 0.6122], ["N", 0.3484, 0.7944, 0.4513], ["H", 0.5193, 0.9006, 0.278], ["H", 0.3914, 0.9651, 0.1952], ["H", 0.585, 0.1753, 0.2204], ["H", 0.226, 0.55, 0.3443], ["H", 0.019, 0.4583, 0.8927], ["H", 0.5404, 0.8398, 0.8492], ["H", 0.119, 0.4424, 0.8512], ["H", 0.7225, 0.1615, 0.9087]]}, "definitions": "The barrier for holes is the channel's valence edge less the insulator's, and that for electrons is the insulator's conduction edge less the channel's. By our own rule, the glass's valence edge passes over one filled level for every 20 anions, which in oxides usually puts it 0.2 to 0.7 eV under the highest, and with nitrogen can put it further. Its conduction edge passes over up to as many empty levels that are spread over fewer than ten atoms.", "run_times": ["r²SCAN and HSE06 on the channel in our DFT code, 2 runs (3 to 12 atoms): 8 to 30 s each on 16 vCPUs (AMD EPYC, Intel Xeon).", "melt, quench and vibrations of the glass with PET-MAD, 6 runs (104 atoms): 1,837 to 2,797 s each on 4 vCPUs (AMD EPYC).", "r²SCAN relaxation of the glass in our DFT code, 6 runs (104 atoms): 182 to 659 s each on 16 vCPUs (AMD EPYC).", "levels of the glass in our DFT code, once with HSE06 and twice with dielectric-dependent PBE0, 6 runs (104 atoms): 311 to 528 s each on 16 vCPUs (AMD EPYC, Intel Xeon).", "melt and quench of the film with PET-MAD, 16 runs (127 atoms): 792 to 2,170 s each on 4 vCPUs (AMD EPYC, Intel Xeon).", "relaxation of the sheet on the film with PET-MAD and D3, 16 runs (163 atoms): 271 to 661 s each on 4 vCPUs (AMD EPYC, Intel Xeon).", "r²SCAN+rVV10 relaxation of the stack in our DFT code, 16 runs (163 atoms): 82 to 175 s each on 16 vCPUs (AMD EPYC)."]}